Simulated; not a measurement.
{"formula": "Sm4Mg3Co2", "space_group": "P2/m", "property": "pair of antisites", "of": {"defect": "Mg and Sm on each other's sites", "charge": 0}, "method": {"name": "r²SCAN supercell, relaxed in a fixed cell", "program": "our DFT code", "known_error": "It wasn't checked against measurement; in our tests larger cells changed it by up to 0.52 eV, and may change it by more where the two atoms aren't neighbours or leave their sites."}, "notes": ["Two nearby atoms of unlike elements, from among Co, Mg and Sm, were exchanged in an antiferromagnetic supercell of 72 atoms that repeats every 10.7 Å, and all atoms were relaxed in the fixed cell.", "An element's sites are numbered in the order in which the structure lists them.", "The remaining notes are on the crystal's structure and ground state.", "Sm is calculated as trivalent, with its 4f electrons held in the core, so their moment and levels are left out. Its PAW file is pslibrary's, regenerated with an added f projector that was set by agreement with VASP.", "r²SCAN puts the magnetic metals Cr, Fe and Co too low in energy beside many of their compounds, so one that has been made can seem unstable, most of all where that element is among its competing phases.", "r²SCAN can give a metal moments that are too large, or that the real one lacks, and can choose the wrong order."], "caution": "The crystal's structure or ground state is in some doubt; see the notes after the results.", "structure": {"cell": {"a": 7.696, "b": 3.686, "c": 8.446, "beta": 109.19}, "sites": [["Sm", "2m", 0.093, 0, 0.7216], ["Sm", "2m", 0.393, 0, 0.1809], ["Mg", "1b", 0, 0.5, 0], ["Mg", "2n", 0.2967, 0.5, 0.5022], ["Co", "2n", 0.3531, 0.5, 0.8993]], "relaxed_in": "r²SCAN", "starting_structure": "a calculated one from the Materials Project"}, "values": {"energy_to_exchange_two_nearby_atoms_eV": 0.89}, "ground_state": {"method": "r²SCAN", "program": "our DFT code", "energy_above_hull_meV_per_atom": 18, "magnetic_order_without_4f_moments": "antiferromagnetic", "kind_of_order_is_decided_in_this_method": false}, "notes_on_the_results": {"notes": ["The cheapest pair that stays exchanged is Mg2–Sm1 (3.35 Å), whose exchange takes 0.89 eV.", "The mean distance to the atoms that were nearest to each site goes from 3.38 to 3.38 Å with Sm on Mg2's site (5 Sm, 2 Mg and 1 Co, which end at 2.94 to 3.61 Å) and from 2.77 to 2.78 Å with Mg on Sm1's site (2 Co). Those atoms are each site's nearest before the swap, and needn't be so afterwards.", "It has a net moment of 0.22 μB.", "A learned potential (PET-OMat) gave DFT its first guesses, and found no other low minimum by pushing the atoms around this pair, leaving aside any in which it goes back. Also relaxed: Mg1–Sm1 (3.25 Å), 0.03 eV higher; Mg2–Sm1 (3.50 Å), 0.05 eV higher; Mg2–Sm2 (3.47 Å), 0.47 eV higher; Mg2–Sm2 (3.55 Å), 0.49 eV higher; Mg1–Sm2 (3.44 Å), 0.65 eV higher; Co–Mg1 (3.10 Å), 0.68 eV higher; Co–Sm1 (4.78 Å), 1.63 eV higher; Co–Sm2 (5.85 Å), 2.56 eV higher; another Co–Sm2 (5.85 Å), 2.56 eV higher; Co–Sm2 (5.99 Å), 2.67 eV higher. Part of that comparison is only on the relaxation's coarser k-points. The calculation didn't finish for Co–Sm2 (6.44 Å), which might be lower. Co–Sm1 (2.77 Å), Co–Sm2 (2.94 Å) and Co–Sm2 (2.92 Å) don't count, since on relaxing one of the two atoms goes back to its own site. A further pair was relaxed only with that potential, which puts Co–Mg2 (3.24 Å) higher, though it can misrank them.", "The remaining notes are on the crystal's structure and ground state.", "The magnetic order is undecided, since the lowest states are too close to rank with confidence."]}, "run_times": {"this_property": ["The learned potential PET-OMat, relaxations of a supercell with an antisite pair, 2 runs (72 atoms): 65 s (5 defect positions) and 72 s (11 defect positions) on 16 vCPUs (AMD EPYC).", "Our DFT code, r²SCAN relaxation in a fixed cell, 16 runs (72 atoms, 12 k-points, spin-polarised): from 3.0 min (5 steps) to 25 min (26 steps) on 16 vCPUs, summing to 2.6 h.", "Our DFT code, r²SCAN single point, 12 runs (spin-polarised): from 19 s (18 atoms, 48 k-points) to 6.8 min (72 atoms, 12 k-points) on 16 vCPUs (AMD EPYC), summing to 45 min.", "Our DFT code, r²SCAN single point, 6 runs (72 atoms, 96 k-points, spin-polarised): 11 to 21 min each on 32 vCPUs, summing to 94 min.", "Our DFT code, r²SCAN relaxation in a fixed cell, with its SCF unconverged, 2 runs (72 atoms, 12 k-points, spin-polarised): 2.8 h (4 steps) and 2.9 h (2 steps) on 16 vCPUs (AMD EPYC).", "Our DFT code, r²SCAN relaxation in a fixed cell, out of memory (72 atoms, 12 k-points, spin-polarised): 4 s on 32 vCPUs (AMD EPYC).", "Together these used 195 vCPU-hours.", "Its runs, timed or not, include those on the perfect crystal."]}}